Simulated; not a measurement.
{"formula": "Fe2B7", "space_group": "Pbam", "property": "altermagnetism and spin splitting", "method": {"name": "r²SCAN", "program": "The DFT code and BoltzTraP2 26.3.1", "known_error": "Its classing of a given order agreed with a second analysis for all 137 antiferromagnets in our tests, and r²SCAN overstated the largest splitting by 40% in the one metal that we set against photoemission (Yang et al., arXiv:2405.12575)."}, "notes": ["In the calculated order, spins are opposed in all of the Fe2–Fe4 pairs at 2.60 Å and in none of the Fe1–Fe1 pairs at 2.87 Å. An element's sites are numbered as they come in the structure. The real crystal's pattern can be another.", "A mean splitting is over a k-mesh with points where symmetry allows no splitting, which in our tests made it typically 5% too low, and can hide most of a small one.", "The remaining notes are on the crystal's structure and ground state.", "The measured crystal that matches it was made under high pressure, and may be only metastable at normal pressure.", "r²SCAN puts the magnetic metals Cr, Fe and Co too low in energy beside many of their compounds, so one that has been made can seem unstable, most of all where that element is among its competing phases.", "r²SCAN can give a metal moments that are too large, or that the real one lacks, and can choose the wrong order."], "caution": "The crystal's structure or ground state is in some doubt; see the notes after the results.", "structure": {"cell": {"a": 10.579, "b": 16.984, "c": 2.867}, "sites": [["Fe", "4g", 0.0319, 0.2216, 0], ["Fe", "4g", 0.11, 0.9667, 0], ["Fe", "4h", 0.1784, 0.6215, 0.5], ["Fe", "4h", 0.2336, 0.3843, 0.5], ["B", "4g", 0.0573, 0.5537, 0], ["B", "4g", 0.1004, 0.4451, 0], ["B", "4g", 0.1383, 0.838, 0], ["B", "4g", 0.1444, 0.7195, 0], ["B", "4g", 0.2078, 0.1792, 0], ["B", "4g", 0.2124, 0.2884, 0], ["B", "4g", 0.2116, 0.5222, 0], ["B", "4h", 0.0254, 0.3992, 0.5], ["B", "4h", 0.0375, 0.0478, 0.5], ["B", "4h", 0.0445, 0.7008, 0.5], ["B", "4h", 0.0534, 0.8685, 0.5], ["B", "4h", 0.1082, 0.302, 0.5], ["B", "4h", 0.124, 0.1403, 0.5], ["B", "4h", 0.194, 0.0367, 0.5]], "relaxed_in": "r²SCAN", "starting_structure": "a measured one from the Crystallography Open Database"}, "values": {"is_altermagnet": true, "largest_spin_moment_within_a_sphere_μB": 1.25, "wave_type": "d", "mean_splitting_in_the_top_1_eV_of_filled_states_eV": 0.012, "mean_splitting_in_the_bottom_1_eV_of_empty_states_eV": 0.012, "largest_splitting_in_those_filled_states_eV": 0.113, "largest_spin_polarisation_of_a_current_percent": 10, "is_clearly_below_other_sorts_of_order": false, "best_other_order_less_best_altermagnet_meV_per_magnetic_atom": null}, "ground_state": {"method": "r²SCAN", "program": "dft", "energy_above_hull_meV_per_atom": 15, "magnetic_order": "antiferromagnetic", "kind_of_order_is_decided_in_this_method": false}, "notes_on_the_results": {"notes": ["It is an altermagnet, of d-wave type. No translation or inversion takes one spin's atoms to the other's, but a twofold screw rotation does. So the two spins' bands are split, with a sign that changes across two surfaces through Γ. Of the orders that were searched, the best that isn't an altermagnet came out no higher than it. That compares the best order of each sort on the structure and k-points of the search's rougher runs, and so leaves out what each gains by relaxing.", "The splittings leave out spin–orbit coupling, and are between each band and the same band of the other spin at its k-point. The largest splitting found in the top 1 eV of the filled states is 0.11 eV, between −0.94 and −0.83 eV from the Fermi level, at a point near k = (0.25, 0.33, 0.47). Bands are paired in order of energy, which understates a splitting where they cross. By BoltzTraP2, at 300 K and with one relaxation time for both spins, a current is polarised by up to 10%, one way roughly along [2 1 0] and the other way roughly along [2 −1 0]. Here k is in the reciprocal axes of the conventional cell.", "The remaining notes are on the crystal's structure and ground state.", "The magnetic order is undecided, since the lowest states are too close to rank with confidence.", "Against the structure on which the magnetic orders were first compared, the lowest one's relaxation shifts atoms by up to 0.10 Å."]}, "run_times": {"this_property": ["BoltzTraP2, band interpolation and Boltzmann transport for one spin (72 atoms, 13 bands, 117 irreducible k-points): 2 s on 16 vCPUs (AMD EPYC)."]}}